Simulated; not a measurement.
{"formula": "NaYbS2", "space_group": "R-3m", "property": "Bader charges", "method": {"name": "r²SCAN, with Bader's analysis of the density", "program": "our DFT code", "known_error": "In our tests on over 100 crystals, our DFT code's and VASP's mean charges of an element differed by 0.01 e in the median, and by about 0.3 e at most, in perchlorates, where our DFT code's match a calculation with all the electrons."}, "notes": ["A Bader charge is not an oxidation state: in a salt it's usually smaller, and in an alloy it also counts how the atoms share the space.", "Our own script averages the atoms' charges, and gives any maximum of the density on a bond between two like atoms of a non-metal or metalloid to those atoms.", "Electrons between the atoms, as in an electride, count as an atom's unless the density has a maximum there.", "The values leave out spin–orbit coupling.", "The remaining notes are on the crystal's structure and ground state.", "r²SCAN binds trivalent Yb too weakly, by about 0.6 eV for each Yb atom beyond its usual error, and divalent YbCl₂ by 0.4, in our tests against measurement. It also puts Yb's filled 4f levels too high, which narrows the gap of a compound of divalent Yb or closes it.", "r²SCAN can give a metal moments that are too large, or that the real one lacks, and can choose the wrong order."], "caution": "The crystal's structure or ground state is in some doubt; see the notes after the results.", "structure": {"cell": {"a": 3.95, "c": 19.53}, "sites": [["Na", "3a", 0, 0, 0], ["Yb", "3b", 0, 0, 0.5], ["S", "6c", 0, 0, 0.2415]], "relaxed_in": "r²SCAN", "starting_structure": "a measured one from the Crystallography Open Database"}, "values": {"mean_charges_e": {"Na": 0.87, "Yb": 1.87, "S": -1.37}, "mean_basin_volumes_Å3": {"Na": 9.2, "Yb": 14.3, "S": 32.2}}, "ground_state": {"method": "r²SCAN", "program": "our DFT code", "energy_above_hull_meV_per_atom": 0, "magnetic_order": "antiferromagnetic"}, "notes_on_the_results": {"notes": ["The remaining notes are on the crystal's structure and ground state.", "Learned potentials relaxed some other structures of this formula and put them higher, and DFT didn't calculate them, so one may still be lower.", "With an open 4f shell on Yb, the crystal may really have a gap: in our tests r²SCAN left none in NaYbS₂, to which HSE06 gave 2.2 eV."]}, "run_times": {"this_property": ["Our DFT code, r²SCAN single point with Bader charges (16 atoms, 784 k-points, spin-polarised): 2.5 min on 16 vCPUs (AMD EPYC)."]}}